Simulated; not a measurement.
{"formula": "Gd2Pd2O5", "space_group": "P4_2/m", "property": "refractive index and optical absorption", "method": {"name": "r²SCAN by independent particles, moved to HSE06's gap, without excitons, local fields, phonons or spin–orbit coupling", "program": "dft", "known_error": "We have no test on magnets, and in our tests on 54 other crystals with direct gaps over 1.2 eV, it missed the refractive index measured below the gap by 3% on average."}, "notes": ["In a magnet one shift for all transitions is crude, and those within an ion's own shell, which colour many such crystals, are missing. r²SCAN misplaces the f levels of Gd, so the transitions from or to them are unreliable.", "The onsets share the error of HSE06's gap. We have no test on such crystals, and in our tests on nine compounds of Pd, Pt or Ir without moments, none an oxide, fluoride or chloride, HSE06 missed the measured gap by 0.3 eV on average, either way.", "The remaining notes are on the crystal's structure and ground state.", "The gap in r²SCAN is typically 20 to 30% too narrow, by our tests.", "r²SCAN can choose the wrong magnetic order, or give one to a crystal that really has none."], "values": {"refractive_index_at_long_wavelengths": 2.44, "electronic_permittivity": 5.97, "refractive_index_at_589_nm": 2.57, "refractive_index_at_589_nm_by_polarisation": {"across c": 2.49, "along c": 2.74}, "birefringence_at_long_wavelengths": 0.194, "birefringence_at_589_nm": 0.257, "abbe_number": 14, "onset_of_direct_absorption_at_1_per_μm_eV": 3.2, "onset_above_band_gap_eV": 0.25, "onset_of_direct_absorption_at_10_per_μm_eV": 3.53, "direct_absorption_at_589_nm_per_μm": 0, "efficiency_of_an_ideal_solar_cell_0.5_μm_thick_by_direct_absorption_percent": 2.6}, "structure": {"cell": {"a": 6.472, "c": 5.507}, "sites": [["Gd", "4j", 0.1046, 0.2583, 0], ["Pd", "4j", 0.4043, 0.6997, 0], ["O", "2e", 0, 0, 0.25], ["O", "8k", 0.1919, 0.6029, 0.2417]], "relaxed_in": "r²SCAN", "starting_structure": "a guess, made by putting other elements into another crystal's structure, and relaxing or resizing it with learned potentials"}, "ground_state": {"method": "r²SCAN", "program": "dft", "energy_above_hull_meV_per_atom": 0, "magnetic_order": "antiferromagnetic"}, "notes_on_the_results": {"notes": ["Every transition is moved up by 1.41 eV, which makes the least direct gap 3.09 eV, as in HSE06. The band gap in HSE06 is 2.95 eV, and without phonons nothing is absorbed between the two.", "The transition across r²SCAN's least direct gap, at Γ, is forbidden or nearly so: its Kane energy 2|p|²/m is under 0.01 eV. The first transition at that point whose mean Kane energy is 1 eV or more lies 1.79 eV higher.", "Some polarisation reaches 1 per μm at 3.17 eV, and at 3.26 eV all of them do, a spread of 0.09 eV. By axis, it is first reached at 3.26 eV across c and 3.17 eV along c.", "Up to 10 eV, the mean ε₂, smoothed by 0.1 eV, has peaks of 5.2 at 4.0 eV, 6.1 at 5.2 eV and 5.5 at 7.5 eV.", "Sunlight (AM1.5G) offers 2.1 mA/cm² above the band gap of 2.95 eV, of which a film 500 nm thick on a mirror, with no reflection at its front, absorbs 1.1 by direct transitions. With only the radiative loss of a perfect absorber with that gap, a film's efficiency would be 2.6%."]}, "run_times": {"this_property": ["HSE06 single point with band energies (18 atoms, 36 k-points, bands at 5 k-points, spin-polarised): 77 s on 16 vCPUs (Intel Xeon).", "r²SCAN single point with independent-particle optics (18 atoms, 160 k-points, 80-point k-mesh for the optics, 222 bands, k·p interpolation between the k-points, spin-polarised): 39 s on 16 vCPUs (AMD EPYC).", "r²SCAN single point with independent-particle optics (18 atoms, 160 k-points, 1 k-point for the optics, 94 empty bands, spin-polarised): 98 s on 16 vCPUs (Intel Xeon).", "Together these used 57 vCPU-minutes."]}}